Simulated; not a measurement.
{"formula": "La6PaO12", "space_group": "R-3", "property": "magnetic ordering temperature, exchange couplings and magnons", "method": {"name": "r²SCAN linear response, with a classical Monte Carlo", "program": "The DFT code and UppASD 6.0.2"}, "notes": ["These values belong to the calculated collinear order, which may well not be the real one, and another order would have others.", "The spins are turned slightly, with all the electrons free to relax, and the energy is mapped on E = −Σ J e·e over pairs of unit vectors, so a positive J favours parallel spins.", "The Curie–Weiss temperature is much rougher than an ordering temperature, and can have the wrong sign where couplings compete.", "A coupling's neighbours are the number of such pairs that an atom of its first site has, on average.", "An element's sites are numbered as they come in the structure.", "The values leave out spin–orbit coupling.", "The remaining notes are on the crystal's structure and ground state.", "Few compounds of Pa have been made, so a missing competing phase is likelier than usual.", "Without a U, r²SCAN can turn an insulating oxide or halide with moments into a metal.", "r²SCAN can give a metal moments that are too large, or that the real one lacks, and can choose the wrong order."], "caution": "Some of these results are doubtful; see the notes after them.", "structure": {"cell": {"a": 10.545, "c": 9.957}, "sites": [["La", "18f", 0.0482, 0.2572, 0.6513], ["Pa", "3a", 0, 0, 0], ["O", "18f", 0.0368, 0.2245, 0.4009], ["O", "18f", 0.0398, 0.1984, 0.8938]], "relaxed_in": "r²SCAN", "starting_structure": "a calculated one from the Alexandria database"}, "values": {"curie_temperature_K": 74, "mean_field_temperature_K": 109, "curie_weiss_temperature_K": 109, "model_keeps_the_order": true, "magnon_bandwidth_meV": 677, "spin_wave_stiffness_meV_Å2": 752, "exchange_stiffness_pJ_per_m": 0.94, "mean_spins_with_what_they_induce_μB": {"O1": 0.17}, "chief_couplings": [{"pair": "O1–O1", "distance_Å": 2.88, "neighbours": 1, "J_meV": 7.25}, {"pair": "O1–O1", "distance_Å": 2.95, "neighbours": 2, "J_meV": 4.08}, {"pair": "O1–O1", "distance_Å": 3.81, "neighbours": 2, "J_meV": -0.13}, {"pair": "O1–O1", "distance_Å": 4.09, "neighbours": 2, "J_meV": -1.09}, {"pair": "O1–O1", "distance_Å": 4.78, "neighbours": 2, "J_meV": 6.37}, {"pair": "O1–O1", "distance_Å": 5.79, "neighbours": 2, "J_meV": 0.73}, {"pair": "O1–O1", "distance_Å": 6.77, "neighbours": 2, "J_meV": 0.72}, {"pair": "O1–O1", "distance_Å": 6.93, "neighbours": 2, "J_meV": -0.63}, {"pair": "O1–O1", "distance_Å": 6.93, "neighbours": 2, "J_meV": 0.53}, {"pair": "O1–O1", "distance_Å": 6.93, "neighbours": 2, "J_meV": -0.04}]}, "ground_state": {"method": "r²SCAN", "program": "dft", "energy_above_hull_meV_per_atom": 27, "magnetic_order": "ferromagnetic"}, "notes_on_the_results": {"notes": ["No d or f shell in it has a moment of over 0.25 μB, so the model takes the atoms with the largest moments for its spins. Such moments needn't act as rigid spins, so its temperatures may be far off.", "An oxide or a halide without a gap is often a false metal, whose couplings can be far from the real crystal's.", "In this calculation it is a metal.", "All of one atom's couplings add up to: O1 +28.1 meV. The model fades them out between 12 and 24 Å, and each sum is of the faded ones, though the chief couplings are given whole.", "In the model this order is stable against every small turn, so no spiral, canting or other order lies lower.", "Moments this small change their size as they turn, which the model leaves out, so the temperatures may be wrong by a factor of two or more.", "The magnons are from linear spin-wave theory without anisotropy. Their stiffness is the geometric mean of three principal values that run from 380 to 1100 meV Å². The higher magnons would be broadened by the electrons' spin flips. The model holds these small moments at a fixed size, so its magnons may be far off.", "The response is on a k-mesh of 343 points, with a smearing of 0.1 eV.", "A metal's distant couplings converge slowly. In our test on 142 metals of up to 16 atoms, by the force theorem, a k-mesh 1.5 times as fine, with the couplings faded out by 36 Å, changed the mean-field temperature by a median 1%. It changed those stiffnesses and magnon speeds that we would give as values by a median 3%, and one in ten by over 14%, and it reversed the order's stability against small turns in 9 of the metals.", "The remaining notes are on the crystal's structure and ground state.", "The ground state's Fermi level lies less than 0.1 eV below a gap of about 3.7 eV, with 1 hole between them for every 19 atoms.", "Spin–orbit coupling takes the ground state's largest spin moment from 0.15 to 0.08 μB."]}, "run_times": {"this_property": ["r²SCAN single point (19 atoms, 54 k-points, spin-polarised, light settings): 35 s on 4 vCPUs (Intel Xeon).", "r²SCAN single point with exchange couplings (19 atoms, 7×7×7 k-mesh, spin-polarised): 4.3 min on 16 vCPUs (Intel Xeon).", "UppASD, classical Heisenberg Monte Carlo temperature scan with the model's ground state and spin waves (6 spins and 3,261 couplings per cell, supercells of some thousands of spins): 7.0 min on 2 vCPUs (AMD EPYC).", "Together these used 85 vCPU-minutes."]}}